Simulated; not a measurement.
{"formula": "HgAsP", "space_group": "P3m1", "property": "dielectric response", "method": {"name": "r²SCAN perturbation theory for the field, and r²SCAN+rVV10 finite displacements for the vibrations, at 0 K", "program": "dft", "known_error": "In our tests against measurements, in r²SCAN, electronic permittivities of main-group and closed-shell compounds were typically 4% too high (65 crystals), and static ones under 20 were 4% off (85, mostly measured at room temperature)."}, "notes": ["In our tests on crystals that have gaps under 1.5 eV and no Pb or Bi, the electronic permittivity was up to 40% off.", "The indices and the reflectance, at normal incidence, hold well below the gap and above the vibrations, and the polarisability is by Clausius and Mossotti's relation. A single permittivity is a mean over directions, and the single index and the reflectance follow from the mean electronic permittivity. The principal indices are listed lowest first, and the birefringence is their spread.", "Tensors have x along a and y in the plane of a and b, and a Born tensor is that of the atom at its site's listed position, with a row for each direction of the field.", "The listed frequencies are harmonic, at Γ and transverse, with each degenerate set given once. Stability away from Γ wasn't calculated.", "The static permittivity is for a cell that keeps its shape, so it leaves out any part from a piezoelectric strain.", "The values leave out spin–orbit coupling.", "The remaining notes are on the crystal's structure and ground state.", "Without spin–orbit coupling, a narrow gap in r²SCAN+rVV10 of a compound of Sb, Te, Hg or Tl can be too wide as well as too narrow."], "caution": "Some of these results are doubtful; see the notes after them.", "values": {"static_permittivity": 13.8, "electronic_permittivity": 13.6, "ionic_permittivity": 0.18, "refractive_index": 3.69, "principal_refractive_indices": [3.264, 3.892, 3.892], "birefringence": 0.628, "reflectance_below_the_gap": 0.329, "electronic_polarisability_Å3_per_formula_unit": 14.4, "static_permittivity_tensor": [[15.3, 0, 0], [0, 15.3, 0], [0, 0, 10.8]], "electronic_permittivity_tensor": [[15.1, 0, 0], [0, 15.1, 0], [0, 0, 10.7]], "born_charges_e": [{"site": "Hg", "mean": -0.02, "tensor": [[0.06, 0, 0], [0, 0.06, 0], [0, 0, -0.19]]}, {"site": "As", "mean": 0.32, "tensor": [[0.36, 0, 0], [0, 0.36, 0], [0, 0, 0.22]]}, {"site": "P", "mean": -0.29, "tensor": [[-0.42, 0, 0], [0, -0.42, 0], [0, 0, -0.03]]}], "infrared_active_frequencies_cm-1": [15, 46, 340, 429], "permittivity_that_each_adds": [0.1, 0.05, 0.03, 0.0], "other_optical_frequencies_cm-1": [], "highest_polar_longitudinal_frequency_cm-1": 429}, "structure": {"cell": {"a": 3.414, "c": 7.417}, "sites": [["Hg", "1a", 0, 0, 0], ["As", "1b", "1/3", "2/3", 0.4239], ["P", "1c", "2/3", "1/3", 0.6001]], "relaxed_in": "r²SCAN+rVV10", "starting_structure": "a calculated one from the Alexandria database"}, "ground_state": {"method": "r²SCAN+rVV10", "program": "dft", "energy_above_hull_meV_per_atom": 66, "magnetic_order": "none"}, "notes_on_the_results": {"notes": ["The least direct gap is only 1.11 eV in r²SCAN+rVV10, whose gaps are usually too narrow, so the electronic permittivity and the figures that grow with it may be too large. In our tests r²SCAN's ε∞ was 7% above measurement in GaAs, but 29% in Cu₂O, whose band edge has d states.", "Of the 0.18 that the ions add to the mean permittivity, 0.10 comes from the vibration at 15 cm⁻¹ (kinetic energy 46% As, 35% Hg and 19% P), 0.05 from that at 46 cm⁻¹ (46% As, 35% Hg and 19% P) and 0.03 from that at 340 cm⁻¹ (71% P and 29% As). The polar vibrations' mean frequency, weighted by what each adds and taken over inverse squares, is 20 cm⁻¹.", "The lowest optical vibration's kinetic energy is 46% As, 35% Hg and 19% P, and the highest one's 71% P and 29% As.", "The lowest frequency is too near zero to tell whether the crystal would distort, since for such a vibration a real one under 20 cm⁻¹ can't be told from an imaginary one."]}, "run_times": {"this_property": ["r²SCAN+rVV10 finite-difference Γ-point phonons with their ground state (3 atoms, 405 k-points): 14 s on 16 vCPUs (AMD EPYC).", "r²SCAN DFPT permittivity and Born charges with their ground state (3 atoms, 405 k-points, 1,944-point k-mesh for the density and further k-points of its own for the field's response): 2.4 min on 4 vCPUs (AMD EPYC).", "Together these used 13 vCPU-minutes."]}}